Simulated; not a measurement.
{"formula": "Rb3Pr3P4S16", "space_group": "P-1", "property": "point defect", "of": {"defect": "Rb vacancy", "site": ["Rb", "2i", 0.1105, 0.1901, 0.2537]}, "method": {"name": "HSE06 supercell at one k-point, with the atoms held where r²SCAN+rVV10 left them after a search in PBEsol, and corrected for its size", "program": "VASP 6.6.1, with our DFT code for the band gap and the permittivities, and pydefect 0.10.1 for the correction", "known_error": "This sort of defect wasn't checked systematically, but donors' levels deeper than 0.1 eV were 0.3 eV from measured ones on average, and anion vacancies' 0.5 eV; it binds localised holes less deeply than our study in r²SCAN, by up to 2 eV in the widest gaps."}, "notes": ["Only the nearest neighbours are listed, so longer bonds may be left out.", "The remaining notes are on the crystal's structure and ground state.", "Pr is calculated as trivalent, with its 4f electrons held in the core, so their moment and levels are left out. Its PAW file is pslibrary's, regenerated with an added f projector that was set by agreement with VASP.", "The gap in r²SCAN+rVV10 is usually too narrow, but the 4f levels that are left out, above all Pr's and Tb's, can really lie inside a wide gap, and make the real one narrower still."], "caution": "Some of these results are doubtful; see the notes after them.", "values": {"host_band_gap_eV": 3.27, "stable_charges": null, "transition_levels": [{"charges": "+1/0", "above_valence_band_eV": null, "below_conduction_band_eV": null}, {"charges": "0/-1", "above_valence_band_eV": null, "below_conduction_band_eV": null}]}, "structure": {"cell": {"a": 9.267, "b": 10.505, "c": 14.499, "alpha": 83.52, "beta": 87.93, "gamma": 80.34}, "sites": [["Rb", "2i", 0.1105, 0.1901, 0.2537], ["Rb", "2i", 0.231, 0.4207, 0.6492], ["Rb", "2i", 0.2934, 0.9181, 0.923], ["Pr", "2i", 0.2462, 0.4685, 0.9978], ["Pr", "2i", 0.2571, 0.7193, 0.2644], ["Pr", "2i", 0.2681, 0.9836, 0.5254], ["P", "2i", 0.0329, 0.2791, 0.9021], ["P", "2i", 0.0528, 0.7465, 0.489], ["P", "2i", 0.4944, 0.4281, 0.1848], ["P", "2i", 0.4928, 0.0647, 0.6853], ["S", "2i", 0.0011, 0.6839, 0.9612], ["S", "2i", 0.0589, 0.9133, 0.3959], ["S", "2i", 0.0581, 0.876, 0.1244], ["S", "2i", 0.0752, 0.5581, 0.1751], ["S", "2i", 0.1279, 0.5891, 0.4228], ["S", "2i", 0.1569, 0.2522, 0.4667], ["S", "2i", 0.1799, 0.747, 0.6011], ["S", "2i", 0.252, 0.2593, 0.883], ["S", "2i", 0.2732, 0.0803, 0.7038], ["S", "2i", 0.2862, 0.6311, 0.8281], ["S", "2i", 0.3957, 0.9414, 0.1949], ["S", "2i", 0.3943, 0.2885, 0.1389], ["S", "2i", 0.43, 0.4662, 0.314], ["S", "2i", 0.4436, 0.6016, 0.0959], ["S", "2i", 0.4476, 0.1016, 0.3789], ["S", "2i", 0.4511, 0.7852, 0.4058]], "relaxed_in": "r²SCAN+rVV10", "starting_structure": "a measured one from the Crystallography Open Database"}, "ground_state": {"method": "r²SCAN+rVV10", "program": "our DFT code", "energy_above_hull_meV_per_atom": 0, "magnetic_order_without_4f_moments": "none"}, "notes_on_the_results": {"notes": ["Charges from +1 to −1 were calculated, in a supercell of 104 atoms whose images lie 12.8 Å apart. There, at one mean-value k-point, away from Γ, VASP relaxed ten defect structures with PBEsol, and then, with r²SCAN+rVV10, the best at each charge that the defect held. A relaxation stops, often at its first step in the second functional, once it is predicted to gain under 4 meV more in the first or 8 meV in the second, and that gain is counted. One that runs out of steps may have up to 50 meV left. The size correction (after Kumagai and Oba) uses a static permittivity of 6.2 to 9.6 by axis. Of three sites it is on the one that is lowest at a charge of −1, by 0.12 and 0.54 eV in PBEsol. Its other charges were started only there, and on another site its levels may differ.", "VASP then ran HSE06 on three of the defect's structures and on the perfect cell, with the atoms held. Those are the states that were stable in r²SCAN or might become so, and the hybrid hasn't tested any other charge. The valence-band top is the perfect cell's highest level, moved by r²SCAN's step from its k-point to the true top, and the gap of 3.3 eV is HSE06's by our DFT code. The 4f electrons of Pr are held in the core, so any band edge, level or trapping that they would bring is left out.", "As the Fermi level rises through the gap, the defect's charge seems to go from +1 to 0, then −1. (+1/0) isn't settled: at a charge of 0, the study in r²SCAN, with self-interaction taken out, traps its hole, and the hybrid binds it less than that study does, and by under 0.6 eV if at all, on a structure from that study. The charge of +1 may not be stable at all, since the state at a charge of 0 may lie lower. (0/−1) isn't settled: at a charge of 0, the study in r²SCAN, with self-interaction taken out, traps its hole, and the hybrid binds it less than that study does, and by under 0.6 eV if at all, on a structure from that study. Whatever that state's energy, the charges +1 and −1 cross 0.23 eV above the valence-band top and 3.04 eV below the conduction-band bottom, so the acceptor level is at least that deep.", "Counting from the valence-band top, the study from r²SCAN+rVV10's energies, in the same gap, has (0/−1) at 0.84 eV. That study's energy at a charge of 0 isn't plain r²SCAN's, whose self-interaction tends to spread a carrier. The trapped hole's energy is taken from its orbital, as calculated in the same structure without that carrier.", "At a charge of −1, its 9 nearest S (at first 3.29 to 3.99 Å away) move by up to 0.2 Å inwards. At a charge of +1, one S atom nearby moves 1.3 Å towards the site, and then has 1 P at 2.01 Å and 1 Pr at 2.92 Å, while one other S atom moves 0.7 Å towards the site, and two S have formed a bond of 2.31 Å.", "With self-interaction taken out, the study in r²SCAN traps a hole 0.84 eV from the valence-band top, at a charge of 0. Methods can differ by half an eV or more on such a carrier, even on one structure.", "These further numbers aren't settled. A state at a charge of 0 isn't counted, since a carrier is bound less than in r²SCAN with its self-interaction taken out. If it is counted, then by HSE06's own states, at +1, 0 and −1, (+1/0) lies 0.01 eV above the valence-band top, and (0/−1) lies 0.46 eV above the valence-band top.", "No starting structure put a second hole into the first one's distortion, so a state with two may lie lower than any here, which would deepen its level or add one.", "The study in r²SCAN has these doubts, which the hybrid hasn't tested. With the Fermi level at the valence-band top, Pr on Rb's site and a distant vacancy of Pr together cost 1.0 eV less, so there this vacancy may turn into such a pair.", "HSE06 often makes so wide a gap too narrow, by a few tenths of an eV or, in the widest, by over 2 eV, so levels may lie further from one edge or both than is given, and one just inside the true gap may be missed."]}, "run_times": {"this_property": ["Our DFT code, r²SCAN single point, 2 runs (52 atoms): 21 s (8 k-points) and 33 s (32 k-points) on 16 vCPUs (Intel Xeon).", "Our DFT code, r²SCAN single point with band energies, 4 runs (52 atoms): from 17 s (18 k-points, bands at 4 k-points) to 90 s (8 k-points, bands at 41 k-points) on 16 vCPUs (Intel Xeon), summing to 3.5 min.", "Our DFT code, HSE06 single point with band energies (52 atoms, 4 k-points, bands at 3 k-points): 13 min on 32 vCPUs (Intel Xeon).", "Our DFT code, r²SCAN DFPT Γ-point phonons, permittivity and Born charges with their ground state (52 atoms, 12 k-points, 16-point k-mesh for the field's response in a reduced basis): 2.4 h on 16 vCPUs (AMD EPYC).", "pydefect, finite-size charge corrections, 22 runs: 2 to 10 s each on 4 vCPUs, summing to 81 s.", "Its runs, timed or not, include those on the perfect crystal, and the semilocal search for the defect's structures."]}}